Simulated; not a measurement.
{"formula": "Li6Ho(BO3)3", "space_group": "P2_1/c", "property": "point defect", "of": {"defect": "Li vacancy", "site": ["Li", "4e", 0.4291, 0.0037, 0.3236]}, "method": {"name": "HSE06 supercell at one k-point, with the atoms held where r²SCAN left them after a search in PBEsol, and corrected for its size", "program": "VASP 6.6.1, with our DFT code for the band gap and the permittivities, and pydefect 0.10.1 for the correction", "known_error": "This sort of defect wasn't checked systematically, but donors' levels deeper than 0.1 eV were 0.3 eV from measured ones on average, and anion vacancies' 0.5 eV; it binds localised holes less deeply than our study in r²SCAN, by up to 2 eV in the widest gaps."}, "notes": ["The remaining notes are on the crystal's structure and ground state.", "Ho is calculated as trivalent, with its 4f electrons held in the core, so their moment and levels are left out. Its PAW file is pslibrary's, regenerated with an added f projector that was set by agreement with VASP.", "The gap in r²SCAN is usually too narrow, but the 4f levels that are left out, above all Pr's and Tb's, can really lie inside a wide gap, and make the real one narrower still."], "caution": "Some of these results are doubtful; see the notes after them.", "structure": {"cell": {"a": 7.144, "b": 16.285, "c": 6.611, "beta": 105.28}, "sites": [["Li", "4e", 0.0459, 0.03, 0.1705], ["Li", "4e", 0.0609, 0.7049, 0.0457], ["Li", "4e", 0.1936, 0.5347, 0.0557], ["Li", "4e", 0.2154, 0.2058, 0.8657], ["Li", "4e", 0.3643, 0.0531, 0.9166], ["Li", "4e", 0.4291, 0.0037, 0.3236], ["Ho", "4e", 0.4194, 0.6903, 0.8475], ["B", "4e", 0.0599, 0.6155, 0.6892], ["B", "4e", 0.2147, 0.1213, 0.5001], ["B", "4e", 0.4145, 0.6354, 0.3381], ["O", "4e", 0.0363, 0.0884, 0.4141], ["O", "4e", 0.0782, 0.6987, 0.7292], ["O", "4e", 0.1076, 0.0788, 0.9241], ["O", "4e", 0.2237, 0.5685, 0.7711], ["O", "4e", 0.2409, 0.2032, 0.5581], ["O", "4e", 0.3526, 0.6854, 0.1648], ["O", "4e", 0.3818, 0.0744, 0.5401], ["O", "4e", 0.4104, 0.5525, 0.3238], ["O", "4e", 0.491, 0.674, 0.5289]], "relaxed_in": "r²SCAN", "starting_structure": "a measured one from the Crystallography Open Database"}, "values": {"host_band_gap_eV": 6.59, "stable_charges": [0, -1], "further_charges_may_be_stable": true, "transition_levels": [{"charges": "0/-1", "above_valence_band_eV": 0.67, "below_conduction_band_eV": 5.92}]}, "ground_state": {"method": "r²SCAN", "program": "our DFT code", "energy_above_hull_meV_per_atom": 2, "magnetic_order_without_4f_moments": "none"}, "notes_on_the_results": {"notes": ["Charges from +1 to −1 were calculated, in a supercell of 228 atoms whose images lie 10.9 Å apart. There, at one mean-value k-point, away from Γ, VASP relaxed eleven defect structures with PBEsol, and then, with r²SCAN, the best at each charge that the defect held. A relaxation stops, often at its first step in the second functional, once it is predicted to gain under 4 meV more in the first or 8 meV in the second, and that gain is counted. One that runs out of steps may have up to 50 meV left. The size correction (after Kumagai and Oba) uses a static permittivity of 6.9 to 9.0 by axis. Of three sites it is on the one that is lowest at a charge of −1, by 0.24 and 0.57 eV in PBEsol. Its other charges were started only there, and on another site its levels may differ. Of the six sites that Li has, only three were calculated.", "VASP then ran HSE06 on two of the defect's structures and on the perfect cell, with the atoms held. Those are the states that were stable in r²SCAN or might become so, and the hybrid hasn't tested any other charge. The valence-band top is the perfect cell's highest level, moved by r²SCAN's step from its k-point to the true top, and the gap of 6.6 eV is HSE06's by our DFT code. The 4f electrons of Ho are held in the core, so any band edge, level or trapping that they would bring is left out.", "As the Fermi level rises through the gap, the defect's charge goes from 0 to −1. (0/−1) lies 0.67 eV above the valence-band top and 5.92 eV below the conduction-band bottom. No positive state was found to be stable in the gap (but no starting structure put a second hole into the first one's distortion).", "Counting from the valence-band top, the study from r²SCAN's energies, in the same gap, has (0/−1) at 1.61 eV. That study's energy at a charge of 0 isn't plain r²SCAN's, whose self-interaction tends to spread a carrier. The trapped hole's energy is taken from its orbital, as calculated in the same structure without that carrier.", "At a charge of −1, its 4 nearest O (at first 1.84 to 1.93 Å away) move by up to 0.3 Å outwards. At a charge of 0, with one unpaired electron and 84% of the atoms' spin on two O, its 4 nearest O (at first 1.84 to 1.93 Å away) move by up to 0.2 Å outwards.", "With self-interaction taken out, the study in r²SCAN traps a hole 1.61 eV from the valence-band top, at a charge of 0. Methods can differ by half an eV or more on such a carrier, even on one structure.", "HSE06 often makes so wide a gap too narrow, by a few tenths of an eV or, in the widest, by over 2 eV, so levels may lie further from one edge or both than is given, and one just inside the true gap may be missed."]}, "run_times": {"this_property": ["Our DFT code, r²SCAN single point (76 atoms, 16 k-points): 13 s on 16 vCPUs (AMD EPYC).", "Our DFT code, HSE06 single point (76 atoms, 10 k-points): 3.0 min on 32 vCPUs (AMD EPYC).", "Our DFT code, r²SCAN single point with band energies (76 atoms, 24 k-points, bands at 4 k-points): 19 s on 16 vCPUs (AMD EPYC).", "Our DFT code, r²SCAN DFPT Γ-point phonons, permittivity and Born charges with their ground state (76 atoms, 16 k-points): 1.8 h on 16 vCPUs (AMD EPYC).", "pydefect, finite-size charge corrections, 21 runs: 3 to 29 s each on 4 vCPUs, summing to 2.3 min.", "Its runs, timed or not, include those on the perfect crystal, and the semilocal search for the defect's structures."]}}